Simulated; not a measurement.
{"formula": "CaSc2Se4", "space_group": "Cmcm", "property": "spin–orbit splittings at the band edges", "method": {"name": "r²SCAN with spin–orbit coupling", "program": "dft", "known_error": "In our tests on 11 semiconductors with no atom heavier than tellurium, r²SCAN's split-off energies were typically 5% under the measured ones (in Carrier and Wei, arXiv:cond-mat/0403409), while its gaps are usually too narrow, and its spin splittings have had only one test against measurement (Sakano et al., arXiv:1205.3005)."}, "notes": ["The bands, and so the gap, were made self-consistent with spin–orbit coupling, with no atom moved.", "The crystal has an inversion, which with time reversal keeps every level twofold, so no band's spins are split.", "Coordinates of k are in the reciprocal axes of the conventional cell."], "caution": "The crystal's structure or ground state is in some doubt; see the notes after the results.", "values": {"r²SCAN_gap_without_the_coupling_eV": 0.84, "r²SCAN_gap_with_the_coupling_eV": 0.76, "valence_top_at": "Γ", "conduction_bottom_at": "zone-boundary point k = (0, 1, 0)", "valence_split_off_energy_eV": 0.34, "valence_spin_splitting_meV": 0, "valence_spin_splitting_coefficient_α_eV_Å": 0, "conduction_spin_splitting_meV": 0, "conduction_spin_splitting_coefficient_α_eV_Å": 0}, "structure": {"cell": {"a": 3.895, "b": 12.786, "c": 13.386}, "sites": [["Ca", "4c", 0, 0.1127, 0.25], ["Sc", "8f", 0, 0.3657, 0.0688], ["Se", "4a", 0, 0, 0], ["Se", "4c", 0, 0.4468, 0.25], ["Se", "8f", 0, 0.2714, 0.6144]], "relaxed_in": "r²SCAN", "starting_structure": "a calculated one from the Alexandria database"}, "ground_state": {"method": "r²SCAN", "program": "dft", "energy_above_hull_meV_per_atom": 26, "magnetic_order": "none"}, "notes_on_the_results": {"notes": ["Without the coupling, the valence edge at Γ has three levels within 217 meV. With it, the second pair of levels there lies 139 meV lower than the first, and the third 439 meV lower. That fits one threefold level which the crystal field has split, with a split-off energy of 338 meV, though the levels' orbitals weren't examined.", "Without the coupling, the conduction edge isn't a threefold level that lies clear of the other bands, so it gets no split-off energy.", "The remaining notes are on the crystal's structure and ground state.", "Another structure of this formula, one built by analogy with a form of CaSc₂S₄, in space group Pnma, lies 12 meV per atom below the crystal.", "At its size, the gap in r²SCAN is typically 20 to 40% too narrow, by our tests, and can be under half the real one."]}, "run_times": {"this_property": ["r²SCAN+SOC single point with band energies (14 atoms, 48 k-points, with a search for the band edges over many further k-points): 17 s on 16 vCPUs (AMD EPYC)."]}}